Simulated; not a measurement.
{"formula": "PuSe2Br2", "space_group": "P-1", "property": "band gap", "method": {"name": "HSE06, without phonons or spin–orbit coupling", "program": "dft", "known_error": "We have no test on such magnets, and in our tests on four magnetic dioxides of actinides HSE06 missed the measured gap by 0.3 eV on average."}, "notes": ["Whether the gap is direct is judged in the zone of the magnetic cell, which is twice as large as the crystal's primitive cell and folds its bands.", "Spin–orbit coupling, which is left out, splits a partly filled f shell, and may change this gap markedly.", "The remaining notes are on the crystal's structure and ground state.", "A partly filled 5f shell has several states in r²SCAN, and a calculation can end in one that is up to 0.1 eV per atom above the lowest, with another gap and another ranking of the magnetic orders.", "r²SCAN puts the filled 5f levels of plutonium too high and the empty ones too low, so the real gap may be much wider than r²SCAN's, as it was by 1.5 to 2 eV in our tests of three dioxides.", "r²SCAN+rVV10 can choose the wrong magnetic order, or give one to a crystal that really has none."], "caution": "The crystal's structure or ground state is in some doubt; see the notes after the results.", "structure": {"cell": {"a": 7.183, "b": 7.445, "c": 7.377, "alpha": 65.9, "beta": 68.05, "gamma": 61.13}, "sites": [["Pu", "2i", 0.1469, 0.201, 0.0018], ["Se", "2i", 0.0769, 0.595, 0.6701], ["Se", "2i", 0.2405, 0.4575, 0.1424], ["Br", "2i", 0.187, 0.969, 0.7506], ["Br", "2i", 0.4209, 0.824, 0.2502]], "relaxed_in": "r²SCAN+rVV10", "starting_structure": "a calculated one from the Open Quantum Materials Database"}, "values": {"band_gap_eV": 0.89, "gap_type": "indirect", "least_direct_gap_eV": 0.94, "band_gap_with_spin_orbit_eV": null}, "ground_state": {"method": "r²SCAN+rVV10", "program": "dft", "energy_above_hull_meV_per_atom": 44, "band_gap_eV": 0.48, "band_gap_with_spin_orbit_eV": 0.49, "magnetic_order": "antiferromagnetic"}, "notes_on_the_results": {"notes": ["HSE06 with spin–orbit coupling isn't set up here for magnets. The change that the coupling makes in r²SCAN+rVV10 would leave a gap of 0.90 eV, but what it does to this partly filled shell there needn't hold in HSE06.", "The remaining notes are on the crystal's structure and ground state.", "The ground state's moments on plutonium are the spins alone, without the orbital moments that spin–orbit coupling brings. The real moments on plutonium, and their order, may be quite different, or they may vanish."]}, "run_times": {"this_property": ["HSE06 single point with band energies, 2 runs (20 atoms, 18 k-points, bands at 9 k-points, spin-polarised): 67 min to 2.5 h each on 32 vCPUs (Intel Xeon).", "PBEsol+U single point, 2 runs (20 atoms, 4 k-points, spin-polarised): 24 s to 7.4 min each on 4 vCPUs (Intel Xeon).", "PBEsol+U search for the lowest filling of the orbitals (20 atoms, 4 k-points, spin-polarised, light settings): 20 min on 4 vCPUs (Intel Xeon).", "Together these used 116 vCPU-hours."]}}